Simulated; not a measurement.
{"reaction": "TaEt5 → TaHEt4 + C2H4", "what": "β-Hydride elimination from Et in pentaethyltantalum, in the gas", "ligands": {"Et": "ethyl"}, "about": "Each species is calculated as one uncharged molecule in vacuum, in its lowest form found, whatever its form in a real solid, liquid or vapour. Molecules are chosen to fill series, and some have never been made.", "series": ["β-Hydride elimination from Et in MEt5, in the gas", "β-Hydride elimination from X in TaX5, in the gas", "β-Hydride elimination from Et in TaEtZ4, in the gas"], "method": {"program": "The DFT code, in Gaussian basis sets, with all electrons and scalar relativity (X2C).", "structures": "Shapes, conformers and spins were searched with the learned potential OrbMol-v2. The lowest few of each spin were then relaxed in PBE0-D3(BJ), which also gave the harmonic vibrations. That used x2c-TZVPPall on C and H, and the energies' basis on other atoms.", "energies": "Single points on those structures, each with a search for lower electronic states, in x2c-TZVPPall (quadruple zeta from K on) with added diffuse functions, and with no counterpoise correction. Open shells are unrestricted, and so is a singlet where that lowers it. Each species has the spin that is lowest in ωB97M-V, which is the main method. ωB97M(2) is a double hybrid.", "CCSD(T)": "On restricted Hartree–Fock orbitals, in x2c-TZVPPall, plus MP2's change on going to x2c-QZVPPall with added diffuse functions. Hf to Hg instead have cc-pwCVTZ-PP and cc-pwCVQZ-PP, with core potentials. The valence is correlated, with any shells just under it, and the rest is frozen. It isn't extrapolated to a complete basis.", "thermal_terms": "An ideal gas at 1 bar, of rigid rotors with PBE0-D3(BJ)'s unscaled harmonic vibrations. The entropy of modes under about 100 cm⁻¹ is damped by Grimme's formula. Only one conformer counts, so entropies and free energies of floppy molecules are rough. All the methods share these terms, and the spin–orbit shift.", "charges_and_bond_orders": "Intrinsic charges and spin populations come from the DFT code's own form of intrinsic atomic orbitals, and bond orders are Wiberg–Mayer indices in similar orbitals.", "spin_orbit_coupling": "Its shift is that of self-consistent two-component PBE0, in a triple-zeta basis with spin–orbit core potentials on heavy atoms. A light degenerate radical has its first-order lowering instead, and a free F, Cl or Br atom has its hydride's shift plus that lowering (an atom's from the DFT code's built-in PBE atom)."}, "check_against_measurements": "This kind of step is unchecked, as the check had no such case. On 16 measured enthalpies of reductive elimination (of H2, CH4, SiH4 or a halogen, mostly from groups 13 and 14), ωB97M-V is off by a mean of 11 kJ/mol (3.7%), and passes the marks that were set beforehand.", "check_of_the_search": "Of 139 random reactions that were searched again, with 2.5 times the effort and other random starts, 0 of 263 species and 2 of 32 saddles came out over 4 kJ/mol lower. The largest fall in a barrier was 41 kJ/mol (13%). The reaction enthalpies moved by a mean of 0.1 kJ/mol (0.04%). That leaves out 1 whose repeat hadn't ended.", "products_less_reactants": {"enthalpy_at_298_K_kJ_per_mol": {"ωB97M-V": 103.8, "PBE0-D3(BJ)": 114.1, "r²SCAN-D4": 108.4, "ωB97M(2)": 106.5, "CCSD(T)": 103.5}, "agreement": "The 5 values agree on its sign. They span 11 kJ/mol, or 10% of ωB97M-V's.", "its_parts_kJ_per_mol": {"ωB97M-V electronic energy": 118.6, "spin–orbit shift": 0.0, "PBE0-D3(BJ) zero-point energy": -17.4, "heating to 298 K": 2.6}, "PBE0-D3(BJ)_entropy_at_298_K_J_per_mol_K": 164, "ωB97M-V_Gibbs_energy_at_1_bar_kJ_per_mol": {"298 K": 55, "500 K": 22, "700 K": -9}, "D3(BJ)_dispersion's_part_of_PBE0's_value_kJ_per_mol": 19.8}, "barrier": {"path": "One step, in the reactant's spin, in which a hydrogen moves from the ligand's β carbon to the centre, through a four-membered ring. No other mechanism was searched, and one may be faster.", "search": "It's the lowest found in 120 tries with the learned potential OrbMol-v2, refined in ωB97M-V. It was followed downhill to both sides in ωB97M-V too. ", "check_against_measurements": "This reaction counts as unchecked, as the check had too few cases like it. A check on 9 measured activation energies (of β-hydride elimination from alkyls of B, Al and Ga, and of the decay of SiH4, Si2H6 and GeH4) missed its marks, as only 5 gave a saddle in PBE0. With ωB97M-V added for such saddles, 9 of the same cases give one, and ωB97M-V is off by a mean of 10 kJ/mol (6.3%), and most on Si2H6, whose saddle lies under its products. Its changes between like molecules are 83% off, and too few are clear for a verdict.", "notes": ["PBE0-D3(BJ) gave no saddle here that could be followed down to both sides, so for this barrier the structures and vibrations of the saddle and the reactants are ωB97M-V's.", "In enthalpy the saddle lies below the separate products, so parting those takes more than this barrier."], "from_the_separate_reactants_to_the_saddle_without_tunnelling": {"enthalpy_at_298_K_kJ_per_mol": {"ωB97M-V": 95.0, "PBE0-D3(BJ)": 102.3, "r²SCAN-D4": 98.9, "ωB97M(2)": 97.2, "CCSD(T)": 95.9}, "agreement": "The 5 values agree on its sign. They span 7 kJ/mol, or 8% of ωB97M-V's.", "its_parts_kJ_per_mol": {"ωB97M-V electronic energy": 102.4, "spin–orbit shift": 0.1, "ωB97M-V zero-point energy": -5.9, "heating to 298 K": -1.5}, "ωB97M-V_entropy_at_298_K_J_per_mol_K": -8, "ωB97M-V_Gibbs_energy_at_1_bar_kJ_per_mol": {"298 K": 97, "500 K": 99, "700 K": 102}, "D3(BJ)_dispersion's_part_of_PBE0's_value_kJ_per_mol": -2.0}, "saddle_in_ωB97M-V_with_PBE0's_charges_and_orders": {"imaginary_wavenumber_cm⁻¹": 76, "breaking": [{"bond": "C–H", "length_Å": 2.056, "order": 0.14}, {"bond": "Ta–C", "length_Å": 2.631, "order": 0.26}], "forming": [{"bond": "Ta–H", "length_Å": 1.784, "order": 0.69}], "moving_hydrogen's_intrinsic_charge_e": -0.18, "centre's_intrinsic_charge_e": 1.31, "atoms_Å": "Ta 0.000 0.000 0.000; C -0.542 -2.919 1.104; C -0.217 -2.168 -0.196; H -0.874 -3.941 0.911; H 0.324 -2.980 1.762; H -1.340 -2.434 1.678; H -0.979 -2.413 -0.939; H 0.721 -2.544 -0.618; C -1.541 0.423 2.758; C -0.945 1.205 1.582; H -2.464 -0.086 2.471; H -0.855 -0.340 3.129; H -1.784 1.072 3.602; H -0.053 1.748 1.934; H -1.642 1.980 1.259; C 0.296 2.260 -1.311; C 1.425 1.304 -0.936; H 0.144 2.328 -2.385; H -0.704 1.936 -0.916; H 0.414 3.256 -0.887; H 1.997 0.965 -1.792; H 2.097 1.738 -0.195; C 2.840 -1.300 0.815; C 1.621 -0.543 1.342; H 3.278 -0.795 -0.049; H 2.574 -2.309 0.496; H 3.625 -1.397 1.568; H 1.946 0.421 1.757; H 1.184 -1.081 2.191; C -2.227 -0.195 -1.647; C -2.600 -0.188 -0.350; H -0.174 -0.202 -1.764; H -2.042 -1.110 -2.186; H -2.270 0.705 -2.245; H -2.717 -1.114 0.198; H -2.982 0.708 0.111"}}, "rates": {"method": "Transition-state theory for this one path, with no tunnelling or recrossing. It's capped where the step or its reverse would outrun the collisions of hard spheres 5 Å across. It's the forward rate alone, in the high-pressure limit, so a small molecule at a reactor's pressure can be far slower, and a surface far faster. The rates aren't checked against measurements, and an error of 10 kJ/mol changes one 8-fold at 300 °C. The methods share their entropies, whose error can be tenfold too, and isn't in the spread.", "200 °C": {"log10_of_the_rate_per_s": {"ωB97M-V": 2.1, "PBE0-D3(BJ)": 1.3, "r²SCAN-D4": 1.6, "ωB97M(2)": 1.8, "CCSD(T)": 2.0}, "spread_across_methods_in_powers_of_ten": 0.8, "in_ωB97M-V": {"set_by": "the saddle", "ΔH_kJ_per_mol": 94, "log10_of_the_prefactor_of_exp(−ΔH/RT)_per_s": 12.4}}, "300 °C": {"log10_of_the_rate_per_s": {"ωB97M-V": 3.9, "PBE0-D3(BJ)": 3.3, "r²SCAN-D4": 3.6, "ωB97M(2)": 3.7, "CCSD(T)": 3.9}, "spread_across_methods_in_powers_of_ten": 0.7, "in_ωB97M-V": {"set_by": "the saddle", "ΔH_kJ_per_mol": 93, "log10_of_the_prefactor_of_exp(−ΔH/RT)_per_s": 12.4}}, "400 °C": {"log10_of_the_rate_per_s": {"ωB97M-V": 5.3, "PBE0-D3(BJ)": 4.7, "r²SCAN-D4": 5.0, "ωB97M(2)": 5.1, "CCSD(T)": 5.2}, "spread_across_methods_in_powers_of_ten": 0.6, "in_ωB97M-V": {"set_by": "the saddle", "ΔH_kJ_per_mol": 93, "log10_of_the_prefactor_of_exp(−ΔH/RT)_per_s": 12.5}}}, "species": [{"species": "TaEt5", "name": "pentaethyltantalum", "formula": "C10H25Ta", "spin": "singlet", "starts_relaxed": {"by the learned potential": 100, "by DFT, until clearly higher": 2}, "in_PBE0-D3(BJ)": {"bonds_to_the_centre": [{"ligand": "Et", "count": 3, "distances_Å": {"Ta–C": 2.169}, "bond_order": 0.86, "relaxed_force_constant_N_per_m": 181, "ligand's_intrinsic_charge_e": -0.29}, {"ligand": "Et", "count": 2, "distances_Å": {"Ta–C": 2.182}, "bond_order": 0.84, "relaxed_force_constant_N_per_m": 186, "ligand's_intrinsic_charge_e": -0.3}], "angles_degrees": {"C–Ta–C": [81, 82, 83, 84, 98, 109, 112, 125, 137]}, "centre's_charge_e": {"intrinsic": 1.39, "Bader": 2.26}, "dipole_moment_D": 1.98, "highest_filled_level_eV": -6.62, "orbital_gap_eV": 5.51, "zero_point_energy_kJ_per_mol": 844.9, "entropy_at_298_K_J_per_mol_K": 562, "strongest_harmonic_infrared_bands_[cm⁻¹,km/mol]": [[552, 52], [3028, 157], [3079, 81], [3087, 60], [3103, 58]], "atoms_Å": "Ta 0.000 0.000 0.000; C -0.487 -3.083 0.730; C -0.144 -2.127 -0.402; H -0.505 -4.127 0.403; H 0.231 -3.011 1.549; H -1.472 -2.864 1.150; H -0.841 -2.273 -1.236; H 0.849 -2.368 -0.810; C -0.872 2.408 0.627; C -0.452 1.351 1.633; H -0.235 3.292 0.640; H -0.790 2.058 -0.441; H -1.915 2.708 0.713; H -1.253 1.053 2.305; H 0.415 1.657 2.216; C 0.764 1.748 -2.744; C 1.205 0.934 -1.540; H 0.168 1.146 -3.436; H 0.145 2.600 -2.450; H 1.608 2.147 -3.313; H 1.827 0.084 -1.866; H 1.880 1.540 -0.910; C 2.700 -1.568 0.845; C 1.622 -0.604 1.327; H 3.092 -1.287 -0.138; H 2.324 -2.589 0.759; H 3.554 -1.597 1.528; H 2.094 0.371 1.527; H 1.223 -0.921 2.297; C -2.168 -0.049 -1.579; C -2.177 -0.207 -0.072; H -1.129 0.081 -1.991; H -2.543 -0.920 -2.117; H -2.694 0.841 -1.925; H -2.557 -1.170 0.258; H -2.746 0.579 0.421"}}, {"species": "TaHEt4", "name": "tetraethylhydridotantalum", "formula": "C8H21Ta", "spin": "singlet", "starts_relaxed": {"by the learned potential": 68, "by DFT, until clearly higher": 2}, "in_PBE0-D3(BJ)": {"bonds_to_the_centre": [{"ligand": "H", "count": 1, "distances_Å": {"Ta–H": 1.762}, "bond_order": 0.84, "relaxed_force_constant_N_per_m": 188, "ligand's_intrinsic_charge_e": -0.22}, {"ligand": "Et", "count": 2, "distances_Å": {"Ta–C": 2.141}, "bond_order": 0.85, "relaxed_force_constant_N_per_m": 215, "ligand's_intrinsic_charge_e": -0.21}, {"ligand": "Et", "count": 1, "distances_Å": {"Ta–C": 2.169}, "bond_order": 0.86, "relaxed_force_constant_N_per_m": 190, "ligand's_intrinsic_charge_e": -0.34}, {"ligand": "Et", "count": 1, "distances_Å": {"Ta–C": 2.156}, "bond_order": 0.85, "relaxed_force_constant_N_per_m": 199, "ligand's_intrinsic_charge_e": -0.29}], "angles_degrees": {"C–Ta–C": [88, 104, 111, 138], "C–Ta–H": [75, 126, 130]}, "centre's_charge_e": {"intrinsic": 1.27, "Bader": 2.22}, "dipole_moment_D": 1.57, "highest_filled_level_eV": -6.81, "orbital_gap_eV": 5.96, "zero_point_energy_kJ_per_mol": 693.3, "entropy_at_298_K_J_per_mol_K": 507, "strongest_harmonic_infrared_bands_[cm⁻¹,km/mol]": [[427, 55], [1816, 209], [2737, 76], [3029, 130], [3084, 82]], "atoms_Å": "Ta 0.000 0.000 0.000; H 0.036 -1.352 -1.129; C -1.820 0.226 -1.849; C -0.434 0.848 -1.917; H -1.980 -0.531 -2.613; H -2.008 -0.331 -0.887; H -2.630 0.957 -1.870; H 0.135 0.557 -2.794; H -0.473 1.939 -1.849; C 0.176 -2.292 1.225; C 1.361 -1.417 0.850; H 0.170 -3.243 0.698; H 0.076 -2.458 2.299; H -0.817 -1.834 0.948; H 1.849 -0.992 1.731; H 2.098 -1.918 0.230; C -2.827 -0.122 1.738; C -1.508 0.576 1.449; H -2.671 -1.153 2.067; H -3.462 -0.163 0.850; H -3.405 0.379 2.521; H -0.910 0.642 2.374; H -1.696 1.626 1.166; C 2.771 1.401 -0.663; C 1.538 1.494 0.224; H 2.500 1.456 -1.720; H 3.294 0.454 -0.513; H 3.488 2.204 -0.468; H 1.826 1.465 1.285; H 1.033 2.460 0.078"}}, {"species": "C2H4", "name": "ethylene", "formula": "C2H4", "smiles": "C=C", "spin": "singlet"}], "run_times": ["search over shapes, conformers and spins, with the learned potential OrbMol-v2, 3 runs (6 to 36 atoms): 18 to 1,297 s each on 4 vCPUs (AMD EPYC, Intel Xeon).", "PBE0-D3(BJ) relaxations and vibrations, in the DFT code, 2 runs (30 to 36 atoms): 255 to 383 s each on 16 vCPUs (AMD EPYC).", "single points in four functionals, with PBE0's charges and bond orders, in the DFT code, 4 runs (30 to 36 atoms): 116 to 229 s each on 16 vCPUs (AMD EPYC).", "PBE0-D3(BJ) relaxations and vibrations, in the DFT code (6 atoms): 11 s on 4 vCPUs (AMD EPYC).", "single points in four functionals, with PBE0's charges and bond orders, in the DFT code (6 atoms): 18 s on 4 vCPUs (AMD EPYC).", "PBE0 single points without and with spin–orbit coupling, in the DFT code, 3 runs (36 atoms): 13 to 16 s each on 16 vCPUs (AMD EPYC).", "CCSD(T) in a triple-zeta basis, and MP2 in a quadruple-zeta one, in the DFT code, 4 runs (30 to 36 atoms): 50 to 110 s each on one H100.", "PBE0 single points without and with spin–orbit coupling, in the DFT code (30 atoms): 22 s on 8 vCPUs (AMD EPYC).", "PBE0 single points without and with spin–orbit coupling, in the DFT code (6 atoms): 3 s on 4 vCPUs (AMD EPYC).", "CCSD(T) in a triple-zeta basis, and MP2 in a quadruple-zeta one, in the DFT code (6 atoms): 15 s on 4 vCPUs (Intel Xeon).", "search for the saddle point, with the learned potential OrbMol-v2 (36 atoms): 3,202 s on 4 vCPUs (AMD EPYC).", "PBE0-D3(BJ) saddle search and vibrations, in the DFT code (36 atoms): 462 s on 16 vCPUs (AMD EPYC).", "ωB97M-V saddle search, relaxations and vibrations, in the DFT code (36 atoms): 898 s on 32 vCPUs (AMD EPYC)."]}